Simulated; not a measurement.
{"formula": "Cu3VTeS3", "space_group": "R3m", "property": "refractive index and optical absorption", "method": {"name": "r²SCAN by independent particles, moved to HSE06's gap, without excitons, local fields, phonons or spin–orbit coupling", "program": "dft", "known_error": "In our tests on 54 crystals with direct gaps over 1.2 eV, it missed the refractive index measured below the gap by 3% on average, while Abbe numbers were about a quarter too high, and absorption near the edge was often only half the measured."}, "notes": ["If p, d or f levels of Te form a band edge, spin–orbit coupling mixes them, which can brighten a weak or forbidden transition, though not one that parity forbids.", "The onsets share the error of HSE06's gap. In our tests on nine compounds of Cu with an early transition metal, HSE06 was usually too wide, by 0.3 eV on average, and in two such oxides of Ag it was within 0.25.", "Coordinates of k are in the reciprocal axes of the conventional cell.", "The remaining notes are on the crystal's structure and ground state.", "r²SCAN puts Cu's and Ag's filled d levels too high, so such a compound's gap is typically 0.6 to 1.1 eV too narrow, and can close."], "caution": "Some of these results are doubtful; see the notes after them.", "values": {"refractive_index_at_long_wavelengths": 2.85, "electronic_permittivity": 8.13, "refractive_index_at_589_nm": 3.59, "refractive_index_at_589_nm_by_polarisation": {"across c": 3.5, "along c": 3.76}, "birefringence_at_long_wavelengths": 0.119, "birefringence_at_589_nm": 0.261, "abbe_number": null, "onset_of_direct_absorption_at_1_per_μm_eV": 2.16, "onset_above_band_gap_eV": 0.51, "onset_of_direct_absorption_at_10_per_μm_eV": 2.36, "direct_absorption_at_589_nm_per_μm": 0.3, "efficiency_of_an_ideal_solar_cell_0.5_μm_thick_by_direct_absorption_percent": 14.5}, "structure": {"cell": {"a": 7.945, "c": 9.149}, "sites": [["Cu", "9b", 0.1621, 0.8379, 0], ["V", "3a", 0, 0, 0.1691], ["Te", "3a", 0, 0, 0.448], ["S", "9b", 0.1829, 0.8171, 0.7537]], "relaxed_in": "r²SCAN", "starting_structure": "a calculated one, made by putting other elements into a structure from the Materials Project or the Crystallography Open Database and relaxing it with the learned potential PET-OMat"}, "ground_state": {"method": "r²SCAN", "program": "dft", "energy_above_hull_meV_per_atom": 0, "magnetic_order": "none"}, "notes_on_the_results": {"notes": ["Every transition is moved up by 0.67 eV, which makes the least direct gap 2.03 eV, as in HSE06. The band gap in HSE06 is 1.64 eV, and without phonons nothing is absorbed between the two.", "The transition across r²SCAN's least direct gap, at a point near k = (0.34, 0.66, 0.18), is forbidden or nearly so: its Kane energy 2|p|²/m is under 0.01 eV. No transition at that point up to 3.0 eV higher has a mean Kane energy of 1 eV.", "Up to 9 eV, the mean ε₂, smoothed, has peaks of 10 at 2.6 eV, 10 at 3.2 eV, 9.9 at 3.8 eV and 6.8 at 6.6 eV.", "Light of 589 nm lies above the direct gap, so the index there is the real part of a complex one, which we haven't tested and which can change fast with the wavelength. The mean index rises by 0.7143 from 656 to 486 nm, for an Abbe number of 3.6, which doesn't count, since the crystal absorbs at or near those wavelengths.", "Sunlight (AM1.5G) offers 24.3 mA/cm² above the band gap of 1.64 eV, of which a film 500 nm thick on a mirror, with no reflection at its front, absorbs 11.9. With only the radiative loss of a perfect absorber with that gap, a film's efficiency would be 14.5%. That counts only direct absorption. With so indirect a gap a real film also absorbs with a phonon's help, as silicon does, and could be far more efficient.", "Spin–orbit coupling, which is left out, narrows the band gap by 0.08 eV, but hardly changes the least direct one."]}, "run_times": {"this_property": ["HSE06 single point with band energies (8 atoms, 108 k-points, bands at 5 k-points): 2.0 min on 16 vCPUs (Intel Xeon).", "r²SCAN single point with independent-particle optics, 2 runs (8 atoms, 196 k-points): 22 s (1 k-point for the optics, 17 empty bands) and 56 min (38 empty bands) on 4 vCPUs (Intel Xeon).", "Together these used 4.3 vCPU-hours."]}}